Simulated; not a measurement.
{"formula": "VRh6Zn5", "space_group": "Cmmm", "property": "orbital make-up of the electronic states", "method": {"name": "r²SCAN, with Löwdin's projections of the states", "program": "our DFT code", "known_error": "In our tests on 61 crystals, our DFT code and VASP agreed within 0.05 eV on a centre and 1 point on a share nine times in ten, but another choice of orbitals often changes a share by 10 to 60% of itself, and typically moves a centre by 0.1 eV, or by 0.3 for an early metal's d and 0.7 for a metal's p."}, "notes": ["Our DFT code projects the states on free atoms' orbitals, made orthogonal by Löwdin's method, and our own script averages over energy, so counts and shares are approximate.", "A shell's centre is the mean energy of the middle 80% of its filled states, over all its element's atoms, and its marks are the means around their 10% and 90% points. Its count includes its share of the bonds, so a formally empty shell has one too.", "In our tests against measurement (in arXiv:1505.05245 and arXiv:2007.11150), r²SCAN put the d states of Zn and Cd 1.6 to 3.2 eV too high.", "Energies are from the Fermi level, and states are counted down to −12 eV, or −17 for V 3d and Zn 3d. A shell may have gaps between its marks, so its centre is a mean and needn't be a level. Weight in a distant band can pull a mark far out, and the centre too.", "Densities of states are of both spins, and are converged to about 5%, except beside narrow peaks and in dips. Those at the Fermi level are averaged over about 0.1 eV, so beside a steep edge they take in its tail.", "The rest of the states lies in shells that aren't named, such as most elements' outer s, or in no orbital, as between the atoms. Most metals' empty p shells aren't projected on, so their neighbours' counts and shares take in part of that weight."], "structure": {"cell": {"a": 4.22, "b": 12.624, "c": 5.985}, "sites": [["V", "2a", 0, 0, 0], ["Rh", "4l", 0, 0.5, 0.2452], ["Rh", "8n", 0, 0.1633, 0.2477], ["Zn", "2d", 0, 0, 0.5], ["Zn", "4i", 0, 0.3315, 0], ["Zn", "4j", 0, 0.3327, 0.5]], "relaxed_in": "r²SCAN", "starting_structure": "a calculated one from the Alexandria database"}, "values": {"filled_shells": {"V 3d": {"electrons_per_atom": 3.7, "centre_eV": -2.82, "lower_mark_eV": -4.8, "upper_mark_eV": -0.8}, "Rh 4d": {"electrons_per_atom": 8.6, "centre_eV": -2.43, "lower_mark_eV": -5.0, "upper_mark_eV": -0.8}, "Zn 3d": {"electrons_per_atom": 10.0, "centre_eV": -6.93, "lower_mark_eV": -7.3, "upper_mark_eV": -5.9}}, "states_at_the_fermi_level_per_eV_per_atom": 0.44, "mean_states_per_eV_per_atom_in_ranges_from_the_fermi_level": {"−1.5 to 0 eV": 0.99, "−0.3 to 0 eV": 0.42, "0 to 0.3 eV": 0.39, "0 to 1.5 eV": 0.59}, "shares_at_the_fermi_level_percent": {"Rh 4d": 58, "V 3d": 17, "Zn 3d": 2, "the rest": 24}, "states_at_the_fermi_level_per_eV_per_atom_of_its_element": {"V 3d": 0.87, "Rh 4d": 0.5, "Zn 3d": 0.021}}, "ground_state": {"method": "r²SCAN", "program": "our DFT code", "energy_above_hull_meV_per_atom": 0, "magnetic_order": "none"}, "notes_on_the_results": {"notes": ["Within 1.5 eV of the Fermi level the density of states, per eV and atom and averaged over about 0.1 eV, is highest (1.50) at the lower end of that range. Within 1.5 eV of the Fermi level it is lowest (0.23) at +0.45 eV."]}, "run_times": {"this_property": ["Our DFT code, r²SCAN single point with density of states (12 atoms, 486 k-points, 2,816-point k-mesh for the density of states): 39 s on 16 vCPUs (AMD EPYC)."]}}